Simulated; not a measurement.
{"formula": "C23H13NO2", "space_group": "P2_1/m", "property": "refractive index and optical absorption", "method": {"name": "r²SCAN+rVV10 by independent particles, moved to HSE06's gap, without excitons, local fields, phonons or spin–orbit coupling", "program": "dft", "known_error": "In our tests on three crystals of molecules or rare-gas atoms the refractive index was 6 to 9% too high, partly because their relaxed cells are denser than the measured ones."}, "notes": ["Local fields, which are strong in a molecule or a molecular ion, would lower the index most along its bonds, and can halve the birefringence, though they hardly changed a carbonate's.", "The onsets rest on HSE06's gap, which is too narrow in such crystals, and leave out excitons, which lower a real edge and so take back much of that error, or reverse it. In our two tests, that gap lay 0.3 and 0.4 eV above the measured edge of absorption.", "Coordinates of k are in the reciprocal axes of the conventional cell."], "caution": "The crystal's structure or ground state is in some doubt; see the notes after the results.", "values": {"refractive_index_at_long_wavelengths": 1.97, "electronic_permittivity": 3.89, "refractive_index_at_589_nm": 2.14, "refractive_index_at_589_nm_by_polarisation": {"along b": 1.73, "at 45° from c": 2.19, "at 40° from a": 2.43}, "birefringence_at_long_wavelengths": 0.495, "birefringence_at_589_nm": 0.706, "abbe_number": null, "onset_of_direct_absorption_at_1_per_μm_eV": 2.37, "onset_above_band_gap_eV": 0.04, "onset_of_direct_absorption_at_10_per_μm_eV": 3.12, "direct_absorption_at_589_nm_per_μm": 0, "efficiency_of_an_ideal_solar_cell_0.5_μm_thick_by_direct_absorption_percent": 14.1}, "structure": {"cell": {"a": 9.571, "b": 6.826, "c": 11.675, "beta": 94.75}, "sites": [["C", "2e", -0.0015, 0.25, 0.1234], ["C", "2e", 0.0136, 0.25, 0.5736], ["C", "2e", 0.0644, 0.25, 0.8973], ["C", "2e", 0.0954, 0.25, 0.7756], ["C", "2e", 0.1514, 0.25, 0.5428], ["C", "2e", 0.1419, 0.25, 0.1012], ["C", "2e", 0.1754, 0.25, 0.9874], ["C", "2e", 0.2339, 0.25, 0.7441], ["C", "2e", 0.2603, 0.25, 0.6283], ["C", "2e", 0.2507, 0.25, 0.1997], ["C", "2e", 0.3227, 0.25, 0.9591], ["C", "2e", 0.353, 0.25, 0.8315], ["C", "2e", 0.4564, 0.25, 0.3835], ["C", "2e", 0.7118, 0.25, 0.1575], ["C", "2e", 0.7519, 0.25, 0.0469], ["C", "2e", 0.8131, 0.25, 0.2522], ["C", "2e", 0.8957, 0.25, 0.0274], ["C", "2e", 0.9534, 0.25, 0.2357], ["C", "2e", 0.9862, 0.25, 0.6883], ["C", "4f", 0.3018, 0.0734, 0.2462], ["C", "4f", 0.4043, 0.074, 0.3378], ["H", "2e", 0.0315, 0.25, 0.3082], ["H", "2e", 0.1745, 0.25, 0.4535], ["H", "2e", 0.368, 0.25, 0.6068], ["H", "2e", 0.5388, 0.25, 0.4532], ["H", "2e", 0.6013, 0.25, 0.1712], ["H", "2e", 0.6734, 0.25, 0.9742], ["H", "2e", 0.7788, 0.25, 0.3383], ["H", "2e", 0.8795, 0.25, 0.7118], ["H", "2e", 0.9269, 0.25, 0.5077], ["H", "4f", 0.2646, 0.5631, 0.2074], ["H", "4f", 0.4455, 0.5642, 0.3711], ["O", "2e", 0.4227, 0.25, 0.0299], ["O", "2e", 0.4746, 0.25, 0.8085], ["N", "2e", 0.9309, 0.25, 0.9173]], "relaxed_in": "r²SCAN+rVV10", "starting_structure": "a measured one from the Crystallography Open Database"}, "ground_state": {"method": "r²SCAN+rVV10", "program": "dft", "energy_above_hull_meV_per_atom": 226, "magnetic_order": "none"}, "notes_on_the_results": {"notes": ["Every transition is moved up by 0.66 eV, which makes the least direct gap 2.37 eV, as in HSE06. The band gap in HSE06 is 2.33 eV, and without phonons nothing is absorbed between the two.", "The transition across r²SCAN+rVV10's least direct gap, at a point near k = (0.03, 0.3, −0.46), is forbidden or nearly so: its Kane energy 2|p|²/m is under 0.01 eV. The first transition at that point whose mean Kane energy is 1 eV or more lies 1.46 eV higher.", "Some polarisation reaches 1 per μm at 2.37 eV, and at 2.76 eV all of them do, a spread of 0.39 eV. The first polarisation lies at 42° from a and the last at 45° from a, 87° apart.", "Up to 9 eV, the mean ε₂, smoothed by 0.1 eV, has 6 peaks, of which the lowest in energy and the most prominent are 2.2 at 3.3 eV, 5.8 at 3.8 eV, 3.2 at 5.2 eV and 5.5 at 6.0 eV.", "The mean index rises by 0.1216 from 656 to 486 nm, for an Abbe number of 9.4, which doesn't count, since the crystal absorbs at or near those wavelengths.", "Sunlight (AM1.5G) offers 8.4 mA/cm² above the band gap of 2.33 eV, of which a film 500 nm thick on a mirror, with no reflection at its front, absorbs 7.5. With only the radiative loss of a perfect absorber with that gap, a film's efficiency would be 14.1%.", "The remaining notes are on the crystal's structure and ground state.", "Its volume ends 6% smaller than in the measured structure from which it began. The calculation leaves out thermal and zero-point expansion.", "In our tests on crystals of molecules, so narrow a gap in r²SCAN+rVV10 was typically 25 to 40% narrower than HSE06's, which may itself be too narrow."]}, "run_times": {"this_property": ["HSE06 single point with band energies (78 atoms, 18 k-points, bands at 8 k-points): 86 s on 32 vCPUs (Intel Xeon).", "r²SCAN+rVV10 single point with independent-particle optics (78 atoms, 24 k-points, 308 bands, k·p interpolation between the k-points): 1.9 min on 16 vCPUs (Intel Xeon).", "r²SCAN+rVV10 single point with independent-particle optics (78 atoms, 24 k-points, 1 k-point for the optics, 100 empty bands): 72 s on 16 vCPUs (Intel Xeon).", "Together these used 95 vCPU-minutes."]}}